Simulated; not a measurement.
{"formula": "CeMn2Si2", "space_group": "I4/mmm", "property": "optical response and colour of a metal", "method": {"name": "r²SCAN", "program": "dft", "known_error": "In our tests on 21 metals, its reflectance near 633 nm missed the measured one by 4 percentage points in the median, but by 19 to 28 in copper, TiN and AuAl₂, and in an earlier test by 38 in VN."}, "notes": ["The spectrum is that of independent particles, without local fields or spin–orbit coupling. The free electrons' damping isn't calculated, but taken as 0.1 eV. The transitions between bands are smeared by 0.1 eV, and their lifetimes, which would smooth peaks and dips, are left out.", "A reflectance is a flat surface's at normal incidence, and the colour is that of its mirror reflection in daylight. They and ε are means over polarisations. The film is free-standing and has that mean ε, and the sunlight is AM1.5G. The sphere is far smaller than the wavelength, and a value for a range is a mean over photon energy.", "These are the figures of the magnetic order that is given, and can change much with that order. The plasma energy and colour can be far off if the moments are false. Correlation, which makes the electrons of a narrow f band heavier, is left out, so the real plasma energies are probably lower. r²SCAN misplaces the f levels of Ce, so the transitions from or to them are unreliable.", "The lowest plasmon is taken as the first energy at which ε₁ rises through zero with an ε₂ under 2, or under 5 if that zero is sharp. The strongest peak of energy loss can lie far higher. Over 8 eV ε₁ often grazes zero, so the plasmon can be many eV wide, and another zero could have counted. Its energy hasn't been tested against measurement.", "The remaining notes are on the crystal's structure and ground state.", "r²SCAN leaves the 4f electron of trivalent Ce at the Fermi level, which can make an insulator a metal. A partly filled 4f shell has several states in r²SCAN, and a calculation can end in one that is up to 0.1 eV per atom above the lowest.", "r²SCAN can give a metal moments that are too large, or that the real one lacks, and can choose the wrong order.", "r²SCAN's large moments on Mn made several metals' volumes over 5% too large in our tests."], "caution": "The crystal's structure or ground state is in some doubt; see the notes after the results.", "structure": {"cell": {"a": 4.134, "c": 10.425}, "sites": [["Ce", "2a", 0, 0, 0], ["Mn", "4d", 0, 0.5, 0.25], ["Si", "4e", 0, 0, 0.3827]], "relaxed_in": "r²SCAN", "starting_structure": "a calculated one from the Materials Project"}, "values": {"unscreened_plasma_energy_of_free_electrons_eV": 2.2, "least_unscreened_plasma_energy_over_polarisations_eV": 1.98, "polarisation_of_plasmon_and_onset": "along c", "lowest_plasmon_eV": 15.34, "interband_onset_eV": null, "reflectance_percent": {"450 nm": 48, "550 nm": 49, "633 nm": 49, "650 nm": 48}, "permittivity_at_633_nm": {"ε1": 11, "ε2": 21}, "interband_ε2": {"0.5 eV": 19, "0.75 eV": 25, "1 eV": 20, "1.25 eV": 20, "1.5 eV": 18, "2 eV": 21, "3 eV": 13, "5 eV": 11}, "colour_CIELAB": {"L*": 75, "a*": 0, "b*": 3, "C*": 3}, "sunlight_absorbed_by_an_opaque_piece_percent": 52, "daylight_through_a_10_nm_film_percent": 23, "width_of_hyperbolic_range_eV": 0.0, "absorption_of_a_small_sphere_in_water_um2_per_um3": {"400 to 700 nm": 13, "700 to 1350 nm": 4.7}, "mean_interband_ε2_from_800_to_2500_nm": 21}, "ground_state": {"method": "r²SCAN", "program": "dft", "energy_above_hull_meV_per_atom": 0, "magnetic_order": "ferrimagnetic", "kind_of_order_is_decided_in_this_method": false}, "notes_on_the_results": {"notes": ["The free electrons' plasma energy is 2.20 eV (2.0 across c and 2.6 along c). The plasmon is given for light polarised along c, where the crystal conducts best. That polarisation's ε₁ first rises through zero at 0.50 eV, but with an ε₂ of 28 that is too damped to count as a plasmon. The lowest zero that is sharp, or has little loss, is the plasmon at 15.34 eV.", "Up to 8 eV, the mean ε₂ of the transitions between bands has local peaks of 25 at 0.7 eV and 22 at 2.1 eV. For light polarised along c, the ε₂ of the transitions between bands is already over 1 at 0.3 eV, the lowest energy that is looked at, so no onset is given. A clear window, in which it stays under 1 just above the plasmon, is looked for only where the plasmon lies under 5 eV.", "At 633 nm, depending on the polarisation, it reflects 47% across c and 53% along c, a contrast of 6 points.", "The absorption of a small sphere of it in water has no strong, clear peak between 0.5 and 5 eV, but rises to 41 μm² per μm³ by 5 eV. The sphere's plasmon needs ε₁ near −3.5 and a small ε₂.", "From 3.13 eV to 4.70 eV, ε₁ is negative for one polarisation and positive for another, and that is the widest of several such stretches. But to count as hyperbolic it has to be larger in size than ε₂ in both, and no such range is 0.05 eV wide. Within that stretch it comes nearest at 4.12 eV, where ε is 3.6 + 9.9i across c and −1.8 + 9.8i along c.", "The remaining notes are on the crystal's structure and ground state.", "The magnetic order is undecided, since the lowest states are too close to rank with confidence."]}, "run_times": {"this_property": ["r²SCAN single point with independent-particle optics (5 atoms, 972 k-points, 49 empty bands, spin-polarised): 12 min on 4 vCPUs (AMD EPYC)."]}}